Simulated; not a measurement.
{"formula": "C13H14O3S2", "space_group": "P2_1", "property": "effective masses", "method": {"name": "r²SCAN+rVV10 without spin–orbit coupling or phonons, as the bare bands' conductivity masses, averaged over each edge's carriers at 300 K", "program": "The DFT code and BoltzTraP2 26.3.1"}, "notes": ["A carrier's mass is the harmonic mean over directions.", "The distance to the next band is the least at one k-point, among the states within 0.1 eV of the edge.", "A density-of-states mass gives the effective density of states at 300 K, and can lie under the conductivity mass where a band isn't parabolic.", "Values are capped at 50 mₑ. A heavier mass is only rough, and the interpolation's noise can make it far too light.", "Coordinates of k are in the reciprocal axes of the conventional cell.", "The remaining notes are on the crystal's structure and ground state.", "In a crystal of molecules, the gap in r²SCAN+rVV10 was typically 35 to 45% narrower than by G₀W₀ in our tests."], "values": {"electron_mass_mₑ": 12, "electron_masses_by_direction_mₑ": {"along b": 5.6, "at 4° from the normal to the ab plane": 18, "at 4° from a": "over 50"}, "electron_density_of_states_mass_mₑ": 6.8, "effective_density_of_conduction_states_at_300_K_per_cm3": 4.5e+20, "conduction_bottom_at": "Γ", "distance_to_the_next_conduction_band_eV": 0.0, "hole_mass_mₑ": 12, "hole_masses_by_direction_mₑ": {"at 2° from a": 8.0, "along b": 8.6, "at 2° from the normal to the ab plane": "over 50"}, "hole_density_of_states_mass_mₑ": 7.3, "effective_density_of_valence_states_at_300_K_per_cm3": 5e+20, "valence_top_at": "zone-boundary point k = (0.5, 0, −0.5)", "distance_to_the_next_valence_band_eV": 0.1}, "structure": {"cell": {"a": 8.469, "b": 5.902, "c": 12.976, "beta": 99.17}, "sites": [["C", "2a", 0.0396, 0, 0.3187], ["C", "2a", 0.0572, 0.2089, 0.3689], ["C", "2a", 0.0693, 0.7945, 0.587], ["C", "2a", 0.1022, 0.3764, 0.6878], ["C", "2a", 0.1527, 0.2531, 0.0086], ["C", "2a", 0.1903, 0.2077, 0.1246], ["C", "2a", 0.2122, 0.6741, 0.5916], ["C", "2a", 0.2265, 0.4639, 0.6423], ["C", "2a", 0.2613, 0.1409, 0.9441], ["C", "2a", 0.3479, 0.7674, 0.5435], ["C", "2a", 0.3878, 0.8785, 0.8314], ["C", "2a", 0.3954, 0.2296, 0.9123], ["C", "2a", 0.4676, 0.0802, 0.8481], ["H", "2a", 0.0278, 0.2114, 0.9799], ["H", "2a", 0.0566, 0.9577, 0.5482], ["H", "2a", 0.1141, 0.2139, 0.7272], ["H", "2a", 0.1134, 0.3089, 0.1664], ["H", "2a", 0.1677, 0.3032, 0.3731], ["H", "2a", 0.164, 0.4365, 0.9996], ["H", "2a", 0.3149, 0.2433, 0.1549], ["H", "2a", 0.3375, 0.3696, 0.6475], ["H", "2a", 0.3264, 0.9428, 0.519], ["H", "2a", 0.3647, 0.6695, 0.4744], ["H", "2a", 0.4155, 0.734, 0.7865], ["H", "2a", 0.4396, 0.398, 0.9344], ["H", "2a", 0.4261, 0.6191, 0.1848], ["H", "2a", 0.4602, 0.757, 0.5979], ["O", "2a", 0.1606, 0.9682, 0.143], ["O", "2a", 0.1839, 0.648, 0.2566], ["O", "2a", 0.345, 0.9929, 0.309], ["S", "2a", 0.1974, 0.8901, 0.2616], ["S", "2a", 0.2254, 0.8713, 0.8946]], "relaxed_in": "r²SCAN+rVV10", "starting_structure": "a measured one from the Crystallography Open Database"}, "ground_state": {"method": "r²SCAN+rVV10", "program": "dft", "energy_above_hull_meV_per_atom": 193, "magnetic_order": "none"}, "notes_on_the_results": {"notes": ["Electrons, whose edge lies at Γ: 5.61 mₑ along b, 17.9 at 4° from the normal to the ab plane and 77 at 4° from a, with a harmonic mean of 12.1. Their density-of-states mass, with all bands and valleys, is 6.85 mₑ. At the edge's own wavevector, the next band lies 0.26 eV higher. Among the states within 0.1 eV of the edge, that vertical distance falls to zero.", "Holes, whose edge lies at the zone-boundary point k = (0.5, 0, −0.5): 8.02 mₑ at 2° from a, 8.63 along b and 140 at 2° from the normal to the ab plane, with a harmonic mean of 12.1. Their density-of-states mass, with all bands and valleys, is 7.34 mₑ. At the edge's own wavevector, the next band lies 0.37 eV lower. Among the states within 0.1 eV of the edge, that vertical distance falls to about 0.10 eV."], "on_the_method": {"known_error": "We have no test on crystals of molecules or on bands as narrow as its electrons' and holes', whose masses depend strongly on the functional, and whose real carriers often hop as small polarons."}}, "run_times": {"this_property": ["r²SCAN+rVV10 single point with band energies, 5 runs (64 atoms, 18 k-points): from 42 s (bands at 28 k-points) to 3.4 min (bands at 320 k-points) on 16 vCPUs (Intel Xeon), summing to 10 min.", "BoltzTraP2, band interpolation and Boltzmann transport (64 atoms, 4 bands, 237 irreducible k-points): 4 s on 4 vCPUs (AMD EPYC).", "Together these used 2.7 vCPU-hours."]}}